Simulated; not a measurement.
{"formula": "Fe2H2Br7", "space_group": "P1", "property": "refractive index and optical absorption", "method": {"name": "r²SCAN+U+rVV10 by independent particles, moved to HSE06's gap, without excitons, local fields, phonons or spin–orbit coupling", "program": "dft", "known_error": "We have no test on magnets, and in our tests on 54 other crystals with direct gaps over 1.2 eV, it missed the refractive index measured below the gap by 3% on average."}, "notes": ["In a magnet one shift for all transitions is crude, and those within an ion's own shell, which colour many such crystals, are missing.", "The onsets share the error of HSE06's gap. In our tests on 44 magnetic insulators of 3d metals, HSE06 missed the measured gap, mostly an edge of absorption, by 0.7 eV on average, and was usually too wide.", "The remaining notes are on the crystal's structure and ground state.", "In our tests on five chlorides and bromides, the gap in r²SCAN with a U was up to 1.5 eV too narrow.", "r²SCAN+U+rVV10 can choose the wrong magnetic order, or give one to a crystal that really has none.", "With a U, an order of the d orbitals can distort a crystal far more than it really does."], "caution": "The crystal's structure or ground state is in some doubt; see the notes after the results.", "values": {"refractive_index_at_long_wavelengths": 1.94, "electronic_permittivity": 3.78, "refractive_index_at_589_nm": 2.07, "refractive_index_at_589_nm_by_polarisation": {"at 32° from b": 1.95, "at 38° from c": 2.01, "at 31° from a": 2.25}, "birefringence_at_long_wavelengths": 0.247, "birefringence_at_589_nm": 0.302, "abbe_number": null, "onset_of_direct_absorption_at_1_per_μm_eV": 2.54, "onset_above_band_gap_eV": 0.13, "onset_of_direct_absorption_at_10_per_μm_eV": 3.08, "direct_absorption_at_589_nm_per_μm": 0, "efficiency_of_an_ideal_solar_cell_0.5_μm_thick_by_direct_absorption_percent": 11.7}, "structure": {"cell": {"a": 6.562, "b": 6.953, "c": 6.982, "alpha": 98.94, "beta": 100.6, "gamma": 102.76}, "sites": [["Fe", "1a", 0, 0, 0], ["Fe", "1a", 0.4421, 0.4786, 0.5058], ["H", "1a", 0.0905, 0.4377, 0.099], ["H", "1a", 0.2282, 0.0012, 0.4002], ["Br", "1a", 0.1211, 0.4397, 0.6003], ["Br", "1a", 0.3116, 0.0103, 0.8854], ["Br", "1a", 0.4133, 0.5906, 0.2001], ["Br", "1a", 0.534, 0.1656, 0.4631], ["Br", "1a", 0.713, 0.717, 0.7595], ["Br", "1a", 0.8619, 0.311, 0.0304], ["Br", "1a", 0.9935, 0.8817, 0.3231]], "relaxed_in": "r²SCAN+U+rVV10 (U = 2.5 eV on Fe)", "starting_structure": "a calculated one from the Alexandria database"}, "ground_state": {"method": "r²SCAN+U+rVV10", "program": "dft", "energy_above_hull_meV_per_atom": 97, "magnetic_order": "antiferromagnetic", "kind_of_order_is_decided_in_this_method": false}, "notes_on_the_results": {"notes": ["Every transition is moved up by 0.68 eV, which makes the least direct gap 2.43 eV, as in HSE06. The band gap in HSE06 is 2.40 eV, and without phonons nothing is absorbed between the two.", "The transition across r²SCAN+U+rVV10's least direct gap is forbidden or nearly so: its Kane energy 2|p|²/m is under 0.01 eV. No transition at that point up to 3.0 eV higher has a mean Kane energy of 1 eV.", "Some polarisation reaches 1 per μm at 2.49 eV, and at 2.60 eV all of them do, a spread of 0.11 eV. The first polarisation lies nearly perpendicular to the ac plane and the last at 39° from b, 45° apart.", "Up to 9 eV, the mean ε₂, smoothed by 0.1 eV, has peaks of 2.3 at 3.4 eV, 1.8 at 4.1 eV, 1.9 at 6.0 eV and 3.5 at 7.5 eV.", "The mean index rises by 0.2315 from 656 to 486 nm, for an Abbe number of 4.6, which doesn't count, since the crystal absorbs at or near those wavelengths.", "Sunlight (AM1.5G) offers 7.5 mA/cm² above the band gap of 2.40 eV, of which a film 500 nm thick on a mirror, with no reflection at its front, absorbs 6.1. With only the radiative loss of a perfect absorber with that gap, a film's efficiency would be 11.7%.", "The remaining notes are on the crystal's structure and ground state.", "The crystal's relaxation began in space group C2/m with 11 atoms in the primitive cell, and didn't keep that symmetry.", "The magnetic order is undecided, since the lowest states are too close to rank with confidence.", "The gap depends on the order: in r²SCAN+U+rVV10 and on the same k-points, another state, with a net moment of 1.0 μB per formula unit, has a gap that is 0.07 eV narrower."]}, "run_times": {"this_property": ["HSE06 single point with band energies (22 atoms, 18 k-points, bands at 6 k-points, spin-polarised): 63 s on 32 vCPUs (Intel Xeon).", "r²SCAN+U+rVV10 single point with independent-particle optics (22 atoms, 72 k-points, 210 bands, k·p interpolation between the k-points, spin-polarised): 97 s on 16 vCPUs (AMD EPYC).", "r²SCAN+U+rVV10 single point with independent-particle optics (22 atoms, 72 k-points, 1 k-point for the optics, 60 empty bands, spin-polarised): 3.8 min on 16 vCPUs (Intel Xeon).", "Together these used 2.0 vCPU-hours."]}}